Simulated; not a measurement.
{"material": "CaZn2Si2", "space_group": "I4/mmm (139)", "method": "Plane-wave PAW DFT in our DFT code, on a perfect, fully ordered crystal, which may really be disordered, or stable only at another pressure or temperature. The main method, r²SCAN, relaxed it at 0 K within its space group, and searched its primitive cell for a lower electronic or magnetic state. Its Fermi surface is in r²SCAN, PBEsol, LAK (the meta-GGA of Lebeda, Aschebrock and Kümmel) and HSE06, all from that structure and any moments, with no further search. Spin–orbit coupling is left out unless it's named. The interpolated bands were cut into sheets at a row of energies, for a thermal mean at 295 K, and Chambers's formula was summed over the electrons' semiclassical orbits on them, without magnetic breakdown. Except in any section on phonons, the scattering isn't calculated. Every state is assumed to have either the same mean free path λ or the same relaxation time, whose size then cancels from the weak-field Hall coefficient. In r²SCAN, PBEsol, LAK and HSE06 the sheets are the program's coarser ones, since the run with the usual ones failed. The Hall tensors for assumed scattering in r²SCAN, PBEsol, LAK and HSE06, at 295 K, and any bands' parts of them, come instead from further runs, in which our own code summed the weak-field limit of Chambers's formula over the sheets' triangles, with no orbits. Those sheets were cut at the usual accuracy, though in r²SCAN, PBEsol, LAK and HSE06 without the program's optional refinement.", "definitions": "The Hall tensor R is that of E = (R B) × J, and is negative for electrons. Its mean is a third of its trace. The Hall density is 1/|eR|, from that mean, and counts the carriers only for a single round pocket. ρλ is the resistivity times an equal path, and its mean is that of the mean conductivity. The Hall mobility is the size of the mean R over the mean resistivity, so in an anisotropic metal it mixes directions. It's left out where the anisotropy is extreme, or puts it above the mobility for every choice of axes. The ballistic conductance is per area of the named plane. x lies along a, y in the plane of a and b, and z at right angles to both.", "tests": "Our tests, as shares of a Hall tensor's largest component (or of 0.5e-10 m³/C, if that is more), for assumed scattering: in the main method, finer meshes and sheets moved about 4,000 metals' tensors at 0 K by a median 0.3%, about one in 100 by over 10%, and the worst by 56%. Our own sum over the triangles stands in for the orbits where the usual sheets failed, where ρλ differs over tenfold between directions, or where the tensors at 0 and 295 K lie very far apart. In PBEsol, VASP with BoltzTraP2 repeated 131 cells of up to 8 atoms within a median 2.5% for equal paths and 5% for equal times, though a tenth were over about 20% off, and the worst 73%. The finer settings moved the mean transverse magnetoresistance at 100 T nm by a median 0.3% of itself and up to 20%, where it's over 0.001%. HSE06's k-mesh is twice as coarse as the others', and neither it nor the phonons' meshes were tested.", "lab_check": "Our Hall coefficients missed their lab check, which was fixed beforehand for equal paths. In 15 nonmagnetic compounds at room temperature, two of them silicides and none an aluminide, the main method's differed from the measured ones by a median 59%, with one sign wrong, and 5 of 14 elements' signs were wrong too. For equal times the compounds' differed by 57%, with no sign wrong. With the phonons' own scattering they differed by 39%, with no sign wrong, in the 14 that gave a value. Most of the measurements are of films or were read off figures, and three doubtful ones were left out. Other studies of three of our worst misses, which we looked for only afterwards, differ from those used by up to tenfold and lie nearer to ours, so these figures may overstate our errors up to twofold.", "series": ["Crystals in I4/mmm with 1 Ca, 2 Si and 2 X in the primitive cell: Hall coefficients", "Crystals in I4/mmm with 1 Ca, 2 Zn and 2 X in the primitive cell: Hall coefficients"], "doubts": ["Some of these results are doubtful; see the notes after them."], "with_the_phonons'_scattering": "Its phonons weren't calculated, so its stability is unchecked too.", "Hall_coefficient_at_295_K_for_assumed_scattering_1e-10_m3_C": {"r²SCAN": {"equal_mean_free_paths": {"field along a": 4.88, "field along c": -2.27, "mean": 2.5}, "equal_relaxation_times": {"field along a": 5.32, "field along c": 1.61, "mean": 4.08}}, "PBEsol": {"equal_mean_free_paths": {"field along a": 1.81, "field along c": -2.74, "mean": 0.29}, "equal_relaxation_times": {"field along a": 3.17, "field along c": 1.1, "mean": 2.48}}, "LAK": {"equal_mean_free_paths": {"field along a": 6.45, "field along c": -2.43, "mean": 3.49}, "equal_relaxation_times": {"field along a": 7.45, "field along c": 1.89, "mean": 5.59}}, "HSE06": {"equal_mean_free_paths": {"field along a": 4.37, "field along c": -4.1, "mean": 1.54}, "equal_relaxation_times": {"field along a": 6.63, "field along c": 0.986, "mean": 4.75}}}, "its_mean_for_equal_paths": {"sign": "All 4 methods with a value have it positive, though they share that assumption.", "range_across_methods_1e-10_m3_C": 3.2, "as_percent_of_their_mean_size": 160.0}, "from_that_mean": {"r²SCAN": {"sign": "as of holes", "Hall_density_1e22_per_cm3": 2.5, "Hall_density_per_atom": 0.447, "Hall_mobility_for_each_nm_of_path_cm2_V_s": 0.95}, "PBEsol": {"sign": "as of holes", "Hall_density_1e22_per_cm3": 21.5, "Hall_density_per_atom": 3.84, "Hall_mobility_for_each_nm_of_path_cm2_V_s": 0.127}, "LAK": {"sign": "as of holes", "Hall_density_1e22_per_cm3": 1.79, "Hall_density_per_atom": 0.319, "Hall_mobility_for_each_nm_of_path_cm2_V_s": 1.24}, "HSE06": {"sign": "as of holes", "Hall_density_1e22_per_cm3": 4.04, "Hall_density_per_atom": 0.722, "Hall_mobility_for_each_nm_of_path_cm2_V_s": 0.575}}, "by_band_in_r²SCAN_for_equal_paths": {"about": "The bands near the Fermi level, upwards in energy, but for those with next to no part. Two that a screw axis sticks together on a face of the zone count as one.", "bands": [{"percent_of_the_conductivity": 0.1, "part_of_the_mean_Hall_coefficient_1e-10_m3_C": 0.16}, {"percent_of_the_conductivity": 58.7, "part_of_the_mean_Hall_coefficient_1e-10_m3_C": 10.0}, {"percent_of_the_conductivity": 39.9, "part_of_the_mean_Hall_coefficient_1e-10_m3_C": -6.95}, {"percent_of_the_conductivity": 1.3, "part_of_the_mean_Hall_coefficient_1e-10_m3_C": -0.735}]}, "magnetoresistance": {"about": "The rise of the resistivity in a field, in % and to no finer than 0.001, for equal paths. It depends only on the field times the path. A mean is over fields and currents along x, y and z. These values have no lab check.", "transverse_mean": {"r²SCAN": {"100 T nm": 3.1, "1000 T nm": 73.0}, "PBEsol": {"100 T nm": 3.1, "1000 T nm": 78.0}, "LAK": {"100 T nm": 3.1, "1000 T nm": 71.0}, "HSE06": {"100 T nm": 3.3, "1000 T nm": 77.0}}, "longitudinal_mean": {"r²SCAN": {"100 T nm": 1.7, "1000 T nm": 25.0}, "PBEsol": {"100 T nm": 1.5, "1000 T nm": 22.0}, "LAK": {"100 T nm": 1.7, "1000 T nm": 24.0}, "HSE06": {"100 T nm": 1.7, "1000 T nm": 23.0}}, "in_r²SCAN_at_100_T_nm": {"field along x": {"current along x": 2.1, "current along y": 3.4, "current along z": 3.9}, "field along y": {"current along x": 3.4, "current along y": 2.1, "current along z": 3.9}, "field along z": {"current along x": 2.0, "current along y": 2.0, "current along z": 0.84}}}, "Fermi_surface": {"r²SCAN": {"rho_lambda_1e-16_ohm_m2": {"along a": 23.9, "along c": 32.9, "mean": 26.3}, "mean_speed_1e5_m_s": 9.24, "ballistic_conductance_1e15_S_m2": {"(001)": 0.233, "(100)": 0.305, "(110)": 0.295, "(101)": 0.301, "(111)": 0.294}}, "PBEsol": {"rho_lambda_1e-16_ohm_m2": {"along a": 20.8, "along c": 28.5, "mean": 22.8}, "mean_speed_1e5_m_s": 8.54, "ballistic_conductance_1e15_S_m2": {"(001)": 0.27, "(100)": 0.349, "(110)": 0.343, "(101)": 0.344, "(111)": 0.341}}, "LAK": {"rho_lambda_1e-16_ohm_m2": {"along a": 25.7, "along c": 35.3, "mean": 28.3}, "mean_speed_1e5_m_s": 9.08, "ballistic_conductance_1e15_S_m2": {"(001)": 0.218, "(100)": 0.284, "(110)": 0.273, "(101)": 0.281, "(111)": 0.273}}, "HSE06": {"rho_lambda_1e-16_ohm_m2": {"along a": 24.5, "along c": 33.5, "mean": 26.9}, "mean_speed_1e5_m_s": 9.65, "ballistic_conductance_1e15_S_m2": {"(001)": 0.229, "(100)": 0.296, "(110)": 0.29, "(101)": 0.293, "(111)": 0.289}}}, "at_0_K": {"Hall_coefficient_1e-10_m3_C": {"r²SCAN": {"equal_mean_free_paths": {"field along a": 4.76, "field along c": -1.97, "mean": 2.52}, "equal_relaxation_times": {"field along a": 5.32, "field along c": 1.86, "mean": 4.17}}}, "largest_change_of_a_component_with_finer_meshes_and_sheets_in_r²SCAN": {"equal_mean_free_paths": {"1e-10_m3_C": 0.017, "percent_of_the_largest_component": 0.4}, "equal_relaxation_times": {"1e-10_m3_C": 0.01, "percent_of_the_largest_component": 0.2}}}, "copper_calculated_likewise": {"Hall_coefficient_at_295_K_1e-10_m3_C": {"with_the_phonons'_scattering": {"r²SCAN": -0.399, "PBEsol": -0.389, "RPBE": -0.477}, "equal_mean_free_paths": {"r²SCAN": -0.357, "PBEsol": -0.358, "LAK": -0.35, "HSE06": -0.375}, "equal_relaxation_times": {"r²SCAN": -0.452, "PBEsol": -0.453, "LAK": -0.444, "HSE06": -0.472}}, "transverse_magnetoresistance_at_100_T_nm_percent": {"r²SCAN": 0.027, "PBEsol": 0.027, "LAK": 0.027, "HSE06": 0.028}}, "structure_in_r²SCAN": {"conventional_cell": {"lengths_A": [4.2018, 4.2018, 10.1277], "angles_deg": [90.0, 90.0, 90.0]}, "primitive_vectors_A": [[-2.1009, 2.1009, 5.0639], [2.1009, -2.1009, 5.0639], [2.1009, 2.1009, -5.0639]], "fractional_sites": [["Ca", 0.0, 0.0, 0.0], ["Zn", 0.75, 0.25, 0.5], ["Zn", 0.25, 0.75, 0.5], ["Si", 0.3844, 0.3844, 0.0], ["Si", 0.6156, 0.6156, 0.0]]}, "notes_on_the_results": {"doubts": ["For a field along at least one axis, the Hall coefficient's sign depends on the scattering.", "In r²SCAN its bands' parts of the mean Hall coefficient for equal paths nearly cancel, so unequal scattering could change even its sign."]}, "run_times": ["r²SCAN relaxation of the crystal, with a search for lower electronic states, in our DFT code (5 atoms): 389 s on 32 vCPUs (AMD EPYC 9755).", "r²SCAN Fermi sheets at 295 K, with their orbits in a magnetic field, in our DFT code, in which at least one calculation stopped for want of memory: 64 s on 16 vCPUs (Intel Xeon).", "r²SCAN Fermi sheets at 295 K, with their orbits in a magnetic field, in our DFT code (5 atoms): 133 s on 16 vCPUs (Intel Xeon).", "r²SCAN Fermi sheets at 0 K, with their orbits in a magnetic field, in our DFT code, 2 runs (5 atoms): 29 to 130 s each on 16 vCPUs (AMD EPYC, Intel Xeon).", "PBEsol Fermi sheets at 295 K, with their orbits in a magnetic field, in our DFT code, in which at least one calculation stopped for want of memory: 91 s on 16 vCPUs (Intel Xeon).", "PBEsol Fermi sheets at 295 K, with their orbits in a magnetic field, in our DFT code (5 atoms): 60 s on 16 vCPUs (AMD EPYC).", "LAK Fermi sheets at 295 K, with their orbits in a magnetic field, in our DFT code, in which at least one calculation stopped for want of memory: 156 s on 16 vCPUs (Intel Xeon).", "LAK Fermi sheets at 295 K, with their orbits in a magnetic field, in our DFT code (5 atoms): 84 s on 16 vCPUs (Intel Xeon).", "HSE06 Fermi sheets at 295 K, with their orbits in a magnetic field, in our DFT code, in which at least one calculation stopped for want of memory: 85 s on 16 vCPUs (Intel Xeon).", "HSE06 Fermi sheets at 295 K, with their orbits in a magnetic field, in our DFT code (5 atoms): 105 s on 16 vCPUs (Intel Xeon).", "r²SCAN Fermi sheets at 295 K, for the sum over their triangles, in our DFT code (5 atoms): 24 s on 16 vCPUs (AMD EPYC).", "PBEsol Fermi sheets at 295 K, for the sum over their triangles, in our DFT code (5 atoms): 70 s on 16 vCPUs (AMD EPYC).", "LAK Fermi sheets at 295 K, for the sum over their triangles, in our DFT code (5 atoms): 28 s on 16 vCPUs (AMD EPYC).", "HSE06 Fermi sheets at 295 K, for the sum over their triangles, in our DFT code (5 atoms): 95 s on 16 vCPUs (Intel Xeon)."]}